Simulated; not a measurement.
{"title": "an adsorbed RuO₂ taking F from the terrace, and leaving as RuO₂F, on Ru(10-10) with 4 F on the cell's terrace", "sort": "a metal adatom's uptake of a ligand, and its desorption", "process": "chemical etching, by neutral molecules or atoms in a vacuum, with no ions, light or solvent", "equation": "*RuO₂ + *F → RuO₂F(g)", "notation": "A star marks an atom or group that is bound to the metal, and (g) one molecule in the gas. The adatom is written with every ligand that touches it, whether or not that also touches the terrace.", "surface": "Ru(10-10), with one Ru adatom as *RuO₂, and 4 further F on the terrace in each cell (4.4 per nm²). A learned potential relaxed 240 arrangements, and DFT 3 of the lowest that have just those ligands on the adatom, a further F near it and a whole terrace. The lowest that kept those ligands and the terrace in DFT began the search for paths. But the energies count from a form that r²SCAN+rVV10 puts about 0.11 eV lower. It came from a later check, which compared the minima that DFT had already met with any new ones that a learned potential proposed and DFT relaxed, with the further F at any distance. Another may be lower still.", "series": [{"series": "A metal's adatom takes a ligand from the terrace and desorbs (the element that it takes: F; the atoms of that element that it already has: 0; its other ligands, which are O atoms: 2; the atoms of that element on the cell's terrace: 4)", "what_changes": "the metal and its face", "here": "Ru on Ru(10-10)"}, {"series": "A metal's adatom takes a ligand from the terrace and desorbs (the metal and its face: Ru on Ru(10-10); the atoms of that element that it already has: 0; its other ligands, which are O atoms: 2; the atoms of that element on the cell's terrace: 4)", "what_changes": "the element that it takes", "here": "F"}, {"series": "A metal's adatom takes a ligand from the terrace and desorbs (the metal and its face: Ru on Ru(10-10); the element that it takes: F; its other ligands, which are O atoms: 2; the atoms of that element on the cell's terrace: 4)", "what_changes": "the atoms of that element that it already has", "here": 0}, {"series": "A metal's adatom takes a ligand from the terrace and desorbs (the metal and its face: Ru on Ru(10-10); the element that it takes: F; the atoms of that element that it already has: 0; the atoms of that element on the cell's terrace: 4)", "what_changes": "its other ligands, which are O atoms", "here": 2}, {"series": "A metal's adatom takes a ligand from the terrace and desorbs (the metal and its face: Ru on Ru(10-10); the element that it takes: F; the atoms of that element that it already has: 0; its other ligands, which are O atoms: 2)", "what_changes": "the atoms of that element on the cell's terrace", "here": 4}], "method": {"slab": "The slab was cut from the bulk crystal, with 8 atomic layers. The lowest 4 are held at the bulk's places. For this record DFT relaxed all but the 32 held atoms of the slab's 71 (Ru₆₅O₂F₄), in a periodic cell of 10.79 by 10.07 Å at 122° (0.92 nm²) that is 25 Å high.", "dft": "Plane-wave PAW DFT, with a cutoff of 570 eV (around which the plane waves fade out), a 3×3 mesh of k-points centred on Γ, Gaussian smearing of 0.2 eV and a dipole correction. Each gas is one molecule in a box, at the same cutoff. Structures were converged on r²SCAN+rVV10's own forces, to 0.03 eV/Å unless a doubt says otherwise, by our optimiser, in which a learned potential only chooses the next point. Each energy is then a single point with a search for lower electronic states, magnetic ones included.", "search": "Paths were searched with the potential PET-MAD (PET-MAD-S 1.6, learned from r²SCAN without spin), with D3(BJ) added. From 2 choices of reacting atoms it relaxed 422 poses with the bonds half made, tried to climb from 12 of them to saddles, and drove the bonds from 40 other starts, and found 52 paths, repeats included. The choices were of these sorts: with F pulled along the terrace; with F pulled off the terrace. 4 of the lowest paths were then tried in DFT. Each saddle has a negative curvature in DFT, and was followed down on both sides. A lower path, or another reaction altogether, may exist. Beside those counts, a second search from 48 new starts, with another learned potential, offered DFT two further paths. DFT's choice at that stage came from it. A further search with the first potential set a terrace's F down all around the group, and pulled it in from 6 places where it came to rest. That gave no path, or none that looked clearly better, for DFT to follow. The path from those searches leaves out a move of over 1 Å on the terrace. So a learned potential tried 265 hops, turns and uptakes, in search of a whole route, with any minima that the terrace's symmetry or an exchange of like atoms relates taken as one. DFT sized 1 route, by a few steps of relaxation at new minima, and across the proposed modes of new saddles. The record gives the best that DFT then followed, with each saddle converged and followed down on both sides. Not every saddle's vibrations were calculated, and at those without, only a few directions were tested for a second negative curvature.", "zero_point_terms": "They are harmonic, from the vibrations of 7 atoms at and around the reacting bonds, with all the others held.", "warnings": "The optimiser's points go through the program's interface for dynamics, which can warn of a trajectory's energy whenever the search jumps to an unrelated structure. A real change of electronic state at a given structure shows against its single point, and is then listed as a doubt."}, "known_errors": ["This sort of step hasn't been checked against measurements. In a related check of 14 measured bonds of H, O, Cl and I atoms to metals, r²SCAN+rVV10 overbound by a mean 12% (28% in the four with a halogen), where RPBE erred by 5%.", "In 25 such steps whose site and path were searched again, from other seeds and harder, the barrier moved by a mean 0.09 eV (16%). It fell by 0.1 to 0.2 eV in four, and rose by 0.1 to 0.5 eV in six. ", "Energies are electronic ones, extrapolated to no smearing, with no zero-point, thermal or entropy terms and no spin–orbit coupling. They hold for this slab and coverage, and the slab's size wasn't varied for this case.", "The adatom stands for one that a step edge, an ion or earlier etching has supplied, and the cost of making it isn't included. Real metals often etch through a thicker reacted layer, or as dimers and trimers, which weren't calculated."], "doubts": ["The leaving molecule has an open shell, for which semilocal DFT without spin–orbit coupling is less sure. That bears only on the energies to the gas.", "Some of these results are doubtful; see the notes after them."], "reacting_bonds": {"mechanism_searched": "The adatom binds one more F, which may also stay bound to the terrace. The path ends at the adsorbed RuO₂F, if that has a minimum, and the desorption is then given only as an energy.", "bonds_to_form": ["Ru65–F68"], "bonds_free_to_break_or_stay": ["Ru60–F68"]}, "outcome": "Three saddles were found on the path. The step's largest rise is from the surface before the step to the products apart. At the barrier's saddle another adsorbed F moves most. At the path's end the new ligand is on 1 terrace atom.", "values": [{"quantity": "barrier", "definition": "The energy of saddle 3 less that of the surface before the step. It's the path's largest rise from a minimum to a later saddle.", "eV": {"r²SCAN+rVV10": 0.5, "rev-vdW-DF2": 0.45}}, {"quantity": "reverse barrier", "definition": "The energy of saddle 3 less that of the path's end. It's the largest such rise on the way back from the path's end, from a minimum that has the new bond, and before any clearly lower one that lacks it.", "eV": {"r²SCAN+rVV10": 0.1, "rev-vdW-DF2": 0.05, "RPBE": -0.02}, "agreement": "The slab's 2 methods with dispersion span 0.05 eV."}, {"quantity": "largest rise", "definition": "Each method's own largest rise from one state to a later one, between the reactants and the products, among the states that it calculated. In r²SCAN+rVV10 it's from the surface before the step to the products apart.", "eV": {"r²SCAN+rVV10": 6.11, "rev-vdW-DF2": 5.62, "RPBE": 4.05}, "agreement": "The slab's 2 methods with dispersion span 0.49 eV, or 8% of r²SCAN+rVV10's value.", "zero_point_term_to_add_eV": {"r²SCAN+rVV10": -0.04}}, {"quantity": "reaction energy", "definition": "The energy of the products apart less that of the surface before the step. It's negative where the step releases energy. The surface after is the lowest of 3 relaxed forms.", "eV": {"r²SCAN+rVV10": 6.11, "rev-vdW-DF2": 5.62, "RPBE": 4.05}, "agreement": "The slab's 2 methods with dispersion agree on the sign, and span 0.49 eV, or 8% of r²SCAN+rVV10's value. RPBE, without dispersion, has the same sign as r²SCAN+rVV10.", "zero_point_term_to_add_eV": {"r²SCAN+rVV10": -0.04}}, {"quantity": "reaction energy before anything leaves", "definition": "The energy of the path's end less that of the surface before the step. The path's end may not be the adsorbed product's lowest form.", "eV": {"r²SCAN+rVV10": 0.39, "rev-vdW-DF2": 0.4}, "zero_point_term_to_add_eV": {"r²SCAN+rVV10": -0.01}}, {"quantity": "desorption energy of what leaves", "definition": "The energy of the products apart less that of the path's end. It includes the surface's relaxation afterwards, and no barrier to it was searched for. The path's end may not be the adsorbed product's lowest form.", "eV": {"r²SCAN+rVV10": 5.72, "rev-vdW-DF2": 5.22}, "zero_point_term_to_add_eV": {"r²SCAN+rVV10": -0.02}}], "notes": ["Where two minima follow each other on the path, the saddle between them wasn't located. They can differ in conformation or in bonding.", "In the surface after the step the other adsorbed F atoms are in the lowest arrangement that was relaxed for this record, so the energies to the gas include their rearranging.", "A separate search found no form of the adsorbed product that lies more than 0.05 eV below the path's end in r²SCAN+rVV10.", "No rate is given, since the barrier or the vibrations that were calculated don't support one.", "In rev-vdW-DF2 the atoms' moments differ much from r²SCAN+rVV10's in the surface before the step, the surface after the step, saddle 1, saddle 2, saddle 3 and the path's end.", "In RPBE the atoms' moments differ much from r²SCAN+rVV10's in the surface before the step, the surface after the step, saddle 1, saddle 2, saddle 3 and the path's end."], "states": {"about": "All of these are r²SCAN+rVV10's, unless a key names another method. An atom's number is its place in the cell, and a bonded neighbour is any atom within about 1.3 times the sum of the covalent radii, which at a saddle can be a mere contact. Energies count from the surface before the step, with any arriving gas far away. An imaginary wavenumber is from DFT's curvature along a direction that the optimiser's model gave, so its size is a lower limit. Atoms' moments are Hirshfeld's. Where a molecule has no bound empty level, its LUMO is a state of its box. A d band's centre is taken from 10 eV below the Fermi level to 5 eV above. The dipole is the whole cell's, and is positive where its positive end is on top.", "in_order": [{"state": "the surface before the step", "is": "a minimum", "energy_eV": 0.0, "lengths_Å": {"Ru65–F68": 4.44, "Ru60–F68": 2.06}, "bonded_neighbours_Å": {"Ru60": "F68 2.06, 8 Ru at 2.60 to 2.72", "Ru65": "O66 1.99, O67 1.99, Ru62 2.53, Ru63 2.53, Ru55 2.53, Ru49 2.53", "F68": "Ru60 2.06, Ru58 2.11"}, "bader_charges_e": {"Ru60": 0.27, "Ru65": 0.63, "F68": -0.63}, "moments_muB": {"cell": 2.21, "Ru60": -0.61, "Ru65": 0.07, "F68": -0.01}, "work_function_eV": 5.92, "d_band_centres_from_the_fermi_level_eV": {"Ru60": -1.81, "Ru65": -1.5}, "cell's_moment_by_method_muB": {"r²SCAN+rVV10": 2.2, "rev-vdW-DF2": 0.0, "RPBE": 0.0}, "dipole_e_Å": -0.52}, {"state": "the path's start", "is": "a minimum", "energy_eV": 0.0, "lengths_Å": {"Ru65–F68": 4.44, "Ru60–F68": 2.06}}, {"state": "saddle 1", "is": "a saddle", "energy_eV": 0.08, "lengths_Å": {"Ru65–F68": 4.42, "Ru60–F68": 2.06}, "angles_deg": {"Ru60–F68–Ru65": 57}, "imaginary_wavenumber_per_cm": 99, "bonded_neighbours_Å": {"Ru60": "F68 2.06, 8 Ru at 2.58 to 2.71", "Ru65": "O66 2.00, O67 2.00, Ru63 2.52, Ru55 2.53, Ru62 2.53, Ru49 2.53", "F68": "Ru60 2.06, Ru58 2.11"}, "bader_charges_e": {"Ru60": 0.27, "Ru65": 0.62, "F68": -0.63}, "moments_muB": {"cell": -0.77, "Ru60": -0.62, "Ru65": 0.02, "F68": -0.02}, "work_function_eV": 5.88}, {"state": "intermediate 1", "is": "a minimum", "energy_eV": 0.04, "lengths_Å": {"Ru65–F68": 4.42, "Ru60–F68": 2.05}, "other_bonds_since_the_reactants": "Ru56–F70 formed"}, {"state": "saddle 2", "is": "a saddle", "energy_eV": 0.17, "lengths_Å": {"Ru65–F68": 3.99, "Ru60–F68": 1.92}, "angles_deg": {"Ru60–F68–Ru65": 67}, "imaginary_wavenumber_per_cm": 102, "bonded_neighbours_Å": {"Ru60": "F68 1.92, 8 Ru at 2.58 to 2.73", "Ru65": "O66 2.00, O67 2.00, Ru63 2.52, Ru62 2.53, Ru55 2.53, Ru49 2.54", "F68": "Ru60 1.92"}, "bader_charges_e": {"Ru60": 0.36, "Ru65": 0.63, "F68": -0.61}, "moments_muB": {"cell": -0.13, "Ru60": -0.57, "Ru65": 0.02, "F68": -0.05}, "work_function_eV": 5.96, "dipole_e_Å": -0.55, "other_bonds_since_the_reactants": "Ru56–F70 formed, and Ru58–F68 parted"}, {"state": "intermediate 2", "is": "a minimum", "energy_eV": 0.12, "lengths_Å": {"Ru65–F68": 3.49, "Ru60–F68": 1.89}, "other_bonds_since_the_reactants": "Ru56–F70 formed, and Ru58–F68 parted"}, {"state": "intermediate 3", "is": "a minimum", "energy_eV": 0.3, "lengths_Å": {"Ru65–F68": 3.21, "Ru60–F68": 1.89}, "other_bonds_since_the_reactants": "Ru56–F70 formed, and Ru58–F68 and Ru64–F71 parted"}, {"state": "saddle 3", "is": "a saddle", "energy_eV": 0.5, "lengths_Å": {"Ru65–F68": 2.25, "Ru60–F68": 2.09}, "angles_deg": {"Ru60–F68–Ru65": 110}, "imaginary_wavenumber_per_cm": 116, "bonded_neighbours_Å": {"Ru60": "F68 2.09, 8 Ru at 2.62 to 2.72", "Ru65": "O66 2.01, O67 2.05, F68 2.25, Ru55 2.51, Ru63 2.53, Ru62 2.56, Ru49 2.57", "F68": "Ru60 2.09, Ru65 2.25"}, "bader_charges_e": {"Ru60": 0.35, "Ru65": 0.81, "F68": -0.66}, "moments_muB": {"cell": -1.72, "Ru60": -0.79, "Ru65": -0.72, "F68": -0.07}, "work_function_eV": 5.99, "dipole_e_Å": -0.56, "other_bonds_since_the_reactants": "Ru56–F70 formed, and Ru58–F68 and Ru64–F71 parted"}, {"state": "the path's end", "is": "a minimum", "energy_eV": 0.39, "lengths_Å": {"Ru65–F68": 2.19, "Ru60–F68": 2.12}, "bonded_neighbours_Å": {"Ru60": "F71 2.11, F68 2.12, 8 Ru at 2.63 to 2.81", "Ru65": "O66 2.01, O67 2.06, F68 2.19, Ru55 2.52, Ru63 2.53, Ru49 2.56, Ru62 2.56", "F68": "Ru60 2.12, Ru65 2.19"}, "bader_charges_e": {"Ru60": 0.44, "Ru65": 0.82, "F68": -0.65}, "moments_muB": {"cell": -0.81, "Ru60": -0.48, "Ru65": -0.69, "F68": -0.05}, "work_function_eV": 5.86, "dipole_e_Å": -0.5, "other_bonds_since_the_reactants": "Ru56–F70 and Ru60–F71 formed, and Ru58–F68 and Ru64–F71 parted"}, {"state": "the surface after the step", "is": "a minimum", "bonded_neighbours_Å": {"Ru60": "F71 2.10, 8 Ru at 2.60 to 2.75"}, "bader_charges_e": {"Ru60": 0.22}, "moments_muB": {"cell": 0.0, "Ru60": 0.63}, "work_function_eV": 5.76, "cell's_moment_by_method_muB": {"r²SCAN+rVV10": 0.0, "rev-vdW-DF2": 0.0, "RPBE": 0.0}, "dipole_e_Å": -0.44}, {"state": "the leaving gas", "is": "a molecule of RuO₂F", "lengths_Å": {"Ru65–F68": 1.85}, "bonded_neighbours_Å": {"Ru65": "O67 1.66, O66 1.66, F68 1.85", "F68": "Ru65 1.85"}, "bader_charges_e": {"Ru65": 1.81, "F68": -0.56}, "moments_muB": {"molecule": 1.0, "Ru65": 0.74, "F68": 0.12}, "homo_lumo_gap_eV": {"r²SCAN+rVV10": 1.49}}]}, "structures": {"about": "Positions in Å of the reacting groups and the atoms that hold them, with the vacuum along +z. The minima and saddles are r²SCAN+rVV10's. The slab is periodic in its plane, so two bonded atoms may be printed a cell apart.", "the path's start": "Ru49 4.06 5.35 12.97; Ru55 1.34 5.28 12.97; Ru58 -2.65 3.18 13.84; Ru60 -0.02 3.18 13.73; Ru61 0.09 7.40 13.88; Ru62 2.70 3.18 13.75; Ru63 2.69 7.45 13.75; Ru64 5.32 3.23 13.88; Ru65 2.70 5.31 15.11; O66 1.59 6.96 15.32; O67 3.81 3.67 15.31; F68 -1.22 3.24 15.40", "saddle 1": "Ru49 4.05 5.35 12.98; Ru55 1.35 5.29 12.97; Ru58 -2.66 3.19 13.84; Ru60 -0.02 3.18 13.73; Ru61 0.06 7.37 13.84; Ru62 2.69 3.18 13.76; Ru63 2.70 7.44 13.76; Ru64 5.33 3.23 13.87; Ru65 2.69 5.31 15.11; O66 1.56 6.95 15.30; O67 3.81 3.67 15.30; F68 -1.23 3.28 15.39", "saddle 2": "Ru49 4.06 5.35 12.98; Ru55 1.34 5.28 12.97; Ru58 -2.72 3.20 13.75; Ru60 -0.02 3.18 13.78; Ru61 0.06 7.36 13.83; Ru62 2.69 3.18 13.76; Ru63 2.70 7.44 13.76; Ru64 5.37 3.24 13.88; Ru65 2.69 5.31 15.11; O66 1.55 6.94 15.30; O67 3.82 3.67 15.29; F68 -0.70 3.26 15.57", "saddle 3": "Ru49 4.06 5.37 12.97; Ru55 1.37 5.30 12.94; Ru58 -2.70 3.18 13.78; Ru60 0.01 3.24 13.82; Ru61 0.05 7.34 13.83; Ru62 2.72 3.14 13.71; Ru63 2.72 7.43 13.78; Ru64 5.36 3.25 13.82; Ru65 2.63 5.28 15.11; O66 1.50 6.93 15.27; O67 3.88 3.66 15.23; F68 0.87 3.95 15.59", "the path's end": "Ru49 4.06 5.37 12.97; Ru55 1.36 5.28 12.95; Ru58 -2.74 3.18 13.75; Ru60 0.00 3.24 13.90; Ru61 0.06 7.34 13.83; Ru62 2.70 3.14 13.71; Ru63 2.72 7.43 13.77; Ru64 5.39 3.25 13.83; Ru65 2.66 5.29 15.11; O66 1.52 6.93 15.27; O67 3.91 3.66 15.20; F68 1.00 3.97 15.63"}, "notes_on_the_results": {"doubts": ["In r²SCAN+rVV10 this slab is slightly lower with weak magnetic moments, which are probably an artefact of the functional.", "The program warned of the electronic state or energy of the surface before the step (changed spin, unconfirmed state).", "The program warned of the electronic state or energy of the surface after the step (changed spin, unconfirmed state).", "The program warned of the electronic state or energy of the path's start (changed spin, unconfirmed state).", "The program warned of the electronic state or energy of intermediate 2 (unconfirmed state).", "The program warned of the electronic state or energy of saddle 3 (changed order)."]}, "run_times": ["search for an adatom's site with the learned potential PET-MAD and D3(BJ), 2 runs (71 atoms): 751 to 861 s each on 16 vCPUs (AMD EPYC).", "r²SCAN+rVV10 relaxation, with the learned potential PET-MAD choosing the steps, 16 runs (67 to 71 atoms): 229 to 6,447 s each on 16 vCPUs (AMD EPYC, AMD EPYC 9755, Intel Xeon, Intel Xeon 6975P-C).", "r²SCAN+rVV10 single point, with a search for lower electronic states, 25 runs (67 to 71 atoms): 1,831 to 11,380 s each on 16 vCPUs (AMD EPYC, AMD EPYC 9755, Intel Xeon, Intel Xeon 6975P-C).", "r²SCAN+rVV10 relaxations of a molecule in the DFT code, from several shapes and spins (4 atoms): 1,030 s on 8 vCPUs (AMD EPYC).", "starts for a second search with the learned potential PET-MAD and D3(BJ), 2 runs (71 atoms): 114 s each on 8 vCPUs (Intel Xeon).", "searches for saddles and their ends with a learned potential, and not DFT, 7 runs (71 atoms): 7 to 72 s each on one shared H100.", "single points on a second search's paths with the learned potential PET-MAD and D3(BJ), 2 runs (71 atoms): 248 to 708 s each on 4 vCPUs (AMD EPYC).", "search for the step's paths with the learned potential PET-MAD and D3(BJ), 2 runs (71 atoms): 1,389 to 1,558 s each on 16 vCPUs (AMD EPYC).", "r²SCAN+rVV10 search for saddles and their ends in the DFT code, with the learned potential PET-MAD choosing the steps, 2 runs (71 atoms): 18,602 to 31,654 s each on 16 vCPUs (AMD EPYC 9755, Intel Xeon).", "relaxations with the learned potential PET-MAD and D3(BJ) (67 atoms): 425 s on 8 vCPUs (Intel Xeon).", "r²SCAN+rVV10 relaxation of a molecule in the DFT code, with the learned potential PET-MAD choosing the steps, 2 runs (4 atoms): 82 to 86 s each on 8 vCPUs (AMD EPYC 9755, Intel Xeon).", "r²SCAN+rVV10 single point of a molecule in the DFT code, with a search for lower electronic states, 2 runs (4 atoms): 32 to 43 s each on 8 vCPUs (AMD EPYC, AMD EPYC 9755).", "rev-vdW-DF2 single point of a molecule in the DFT code, with a search for lower electronic states (4 atoms): 41 s on 8 vCPUs (Intel Xeon).", "RPBE single point of a molecule in the DFT code, with a search for lower electronic states (4 atoms): 25 s on 8 vCPUs (Intel Xeon).", "rev-vdW-DF2 single point, with a search for lower electronic states, 2 runs (71 atoms): 660 to 1,037 s each on 16 vCPUs (AMD EPYC 9755).", "RPBE single point, with a search for lower electronic states, 2 runs (71 atoms): 769 to 795 s each on 16 vCPUs (AMD EPYC 9755).", "rev-vdW-DF2 single points on 3 structures in the DFT code, with a search for lower electronic states (71 atoms): 1,507 s on 16 vCPUs (Intel Xeon 6975P-C).", "RPBE single points on 3 structures in the DFT code, with a search for lower electronic states (71 atoms): 1,682 s on 16 vCPUs (Intel Xeon 6975P-C).", "r²SCAN+rVV10 force constants by finite differences in the DFT code, 5 runs (67 to 71 atoms): 5,559 to 8,771 s each on 16 vCPUs (AMD EPYC 9755, Intel Xeon 6975P-C).", "r²SCAN+rVV10 force constants by finite differences in the DFT code (4 atoms): 424 s on 8 vCPUs (Intel Xeon).", "search for paths from an adatom's other sides with the learned potential PET-MAD and D3(BJ) (71 atoms): 721 s on 16 vCPUs (Intel Xeon).", "relaxations with a learned potential, and not DFT (71 atoms): 1 s on one shared H100.", "r²SCAN+rVV10 rough relaxation of a proposed saddle across its mode in the DFT code, with the learned potential PET-MAD choosing the steps, 3 runs (71 atoms): 1,856 to 4,253 s each on 16 vCPUs (AMD EPYC 9755, Intel Xeon 6975P-C).", "r²SCAN+rVV10 rough relaxation of a proposed minimum in the DFT code, with the learned potential PET-MAD choosing the steps, 2 runs (71 atoms): 1,530 to 1,741 s each on 16 vCPUs (AMD EPYC 9755).", "rev-vdW-DF2 single points on 4 structures in the DFT code, with a search for lower electronic states (71 atoms): 2,894 s on 16 vCPUs (AMD EPYC 9755).", "RPBE single points on 4 structures in the DFT code, with a search for lower electronic states (71 atoms): 3,092 s on 16 vCPUs (AMD EPYC 9755)."]}